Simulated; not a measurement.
{"material": "amorphous SiO₂/largely crystalline HfO₂ with an oxide layer of 50% In and 50% Sc", "family": "dipole layers between amorphous silica and largely crystalline hafnia", "design": {"dopant": "In", "codopant": "Sc", "share": 50}, "added_cations_1e14_per_cm2": {"In": 3.63, "Sc": 3.63}, "method": "Learned potentials made this structure. NEP89 quenched the two films, and PET-MAD relaxed them, and then, with every mass set to 25 u, melted the middle of the stack at 5000 K, held it at 3200 K for 4.5 ps, cooled it to 1400 K in 9 ps and then to 100 K, and relaxed it. r²SCAN at 500 eV (PAW, Γ point, dipole correction) then relaxed it for up to 12 steps, towards 0.12 eV/Å. Atoms tagged 0 stayed where the potentials put them, and those tagged 2 moved as one body. The undoped stacks' and crystalline oxides' values were calculated beforehand in the DFT code, with the same PAW files. A threshold shift is the vacuum step of a blank, which is the same stack with a layer of HfO₂, less this stack's.", "check_against_measurements": "This method missed its check: for six elements, differences between mean shifts were 0.32 V off, where 0.25 was allowed and predicting no change gives 0.44. That supports a large change's direction, and not its size. The other quantities are unchecked. No measured shift was compared for In. Measured with Sc alone, in other stacks: −0.05 V for a whole film of its oxide, with fixed charge taken out (Adachi et al., ECS Transactions 11(4), 157, 2007).", "limits": "There is no silicon channel, gate metal or fixed charge, and the layer was put at the interface by hand. The potentials have no explicit long-range electrostatics. PET-MAD's energies favour large dipoles more than r²SCAN's do, so it probably exaggerates differences between layers. The slab's free faces can set its gap. The melt's height is fixed by an assumed volume for each oxide, which the added thickness mostly repeats.", "note": "This is one small glass. Its step scatters from glass to glass by 0.6 to 1.2 V, depending on the layer, so only the mean of many is a prediction. A state's shares are as the DFT code divides it among the atoms, and another division would give other shares.", "zero_of_the_shifts": "The blank only adds HfO₂ to HfO₂, which should shift nothing, yet its vacuum step lies 0.26 ± 0.05 V from that of the stack with no layer, for an unknown cause. So the zero of these shifts is unsure by about that much, and those from the blank were mostly more negative than the measured ones. This layer's mean shift is negative from the blank and positive from the stack with no layer, so the calculation doesn't show which way it moves a threshold.", "threshold_shift_of_all_cells_V": {"mean": -0.08, "standard_error": 0.066, "cells": 127, "mean_from_the_stack_with_no_layer": 0.192}, "r2SCAN": {"vacuum_step_hafnia_less_silica_eV": -2.129, "slab_gap_eV": 2.964, "highest_filled_state_shares": {"Si": 0.03, "O": 0.96, "Hf": 0.0, "In": 0.0, "Sc": 0.01}, "lowest_empty_state_shares": {"Si": 0.03, "O": 0.5, "Hf": 0.09, "In": 0.31, "Sc": 0.07}, "threshold_shift_V": 0.888, "largest_force_left_eV_per_angstrom": 0.081, "dopants": {"In": {"effective_coordination_number": 4.63, "oxygen_bond_angstrom": 2.122, "share_of_its_oxygens_on_Si": 0.61, "share_of_its_oxygens_on_Hf": 0.44}, "Sc": {"effective_coordination_number": 3.98, "oxygen_bond_angstrom": 2.022, "share_of_its_oxygens_on_Si": 0.82, "share_of_its_oxygens_on_Hf": 0.24}}, "Si_O_Si_bridges": 37, "oxygens_on_one_Si": 23, "O_O_bonds": 0}, "structure_from_the_learned_potentials": {"cell_angstrom": [10.5, 10.5, 29.0], "elements": "Si Si O O O O Si Si O Si Si Si O O Si O O O O O Si Si Si O Si Si O O Si Si O Si O O O O O Si Si O O O O O O O O O O O Si O Si O O O Si O O O Si O O O O O O O O Si Si O O O O O Hf Hf Hf O O O Hf O O O O O Hf O Hf O Hf O O O O Hf O O Hf O Hf Hf Hf O O Hf Hf O Hf O O O O O Hf O O O O O Hf Hf Hf O Hf O Hf O O O O O O Hf O O O O O Hf O Hf In O O Sc O O O O In Sc In O O O Sc O O In Sc O", "tags": "11101110100010000010101010011111000100001110011001001010010111100110010111211111121212222121212112221222111211222212111221212112221111222222112111111111111111111111", "positions_angstrom": [[5.298, 10.343, 13.088], [8.197, 1.023, 9.299], [1.812, 5.74, 9.644], [2.651, 1.291, 7.295], [6.3, 9.832, 11.925], [6.045, 10.37, 14.494], [0.728, 7.785, 16.011], [8.625, 1.405, 6.186], [9.453, 0.484, 10.208], [2.862, 2.906, 7.226], [1.826, 6.92, 8.579], [10.411, 3.842, 6.136], [3.389, 8.484, 10.894], [6.499, 3.457, 7.459], [7.624, 4.631, 7.503], [4.256, 3.054, 6.304], [7.015, 5.874, 6.679], [8.949, 10.359, 5.763], [5.62, 7.341, 11.886], [7.37, 8.236, 5.638], [0.164, 10.4, 11.135], [3.783, 0.12, 7.333], [2.621, 4.371, 10.017], [3.461, 9.398, 6.302], [6.944, 8.326, 11.775], [7.291, 8.768, 8.844], [8.755, 1.414, 7.829], [3.836, 3.704, 13.436], [8.601, 0.591, 16.251], [7.673, 3.951, 10.42], [10.207, 3.534, 13.801], [4.081, 7.881, 12.192], [2.096, 7.242, 5.432], [6.136, 8.044, 7.954], [7.091, 1.838, 5.7], [3.541, 6.708, 13.132], [9.135, 4.276, 7.049], [0.604, 6.722, 5.92], [6.324, 7.329, 6.49], [3.176, 3.6, 8.684], [9.718, 0.642, 15.157], [10.412, 8.898, 11.596], [7.582, 2.367, 9.964], [7.843, 4.937, 9.067], [9.776, 2.42, 5.554], [7.55, 8.105, 10.306], [1.529, 8.404, 9.132], [1.421, 3.504, 6.719], [3.222, 7.095, 7.755], [8.987, 3.99, 11.437], [3.409, 7.758, 6.277], [8.639, 8.682, 7.885], [3.845, 2.218, 13.967], [4.869, 7.239, 5.768], [4.545, 1.237, 12.829], [10.0, 7.893, 5.655], [8.78, 8.806, 6.236], [1.659, 0.065, 10.433], [7.026, 10.352, 9.092], [6.486, 4.394, 11.382], [9.294, 4.626, 12.896], [2.086, 6.739, 15.991], [1.641, 3.379, 10.818], [5.224, 0.85, 7.108], [3.758, 9.966, 8.794], [7.544, 9.797, 16.301], [3.883, 4.901, 10.822], [0.204, 5.249, 5.299], [0.657, 6.54, 7.537], [2.601, 9.408, 9.8], [5.748, 2.313, 6.587], [0.32, 0.773, 12.53], [6.202, 6.046, 20.04], [6.279, 2.53, 19.974], [7.955, 2.545, 23.695], [8.998, 9.519, 19.854], [7.395, 6.092, 18.392], [4.778, 4.358, 19.588], [4.66, 7.838, 19.588], [0.47, 7.209, 17.662], [3.668, 1.028, 17.841], [2.705, 6.05, 23.689], [10.106, 7.721, 19.46], [10.397, 2.548, 23.638], [1.125, 1.0, 18.008], [7.957, 6.044, 23.69], [2.698, 9.549, 23.693], [10.35, 7.801, 21.682], [9.102, 7.797, 23.268], [0.961, 4.194, 17.953], [6.515, 9.545, 22.168], [1.024, 2.469, 20.061], [9.102, 0.794, 23.27], [1.026, 6.159, 19.943], [7.628, 4.292, 21.879], [7.98, 8.047, 13.007], [6.088, 7.83, 18.157], [3.849, 0.796, 23.268], [5.101, 0.795, 21.684], [7.63, 0.793, 21.882], [5.18, 0.377, 16.243], [5.101, 7.794, 21.681], [3.849, 7.798, 23.265], [3.851, 4.297, 23.27], [10.256, 0.751, 19.507], [6.23, 9.629, 20.055], [2.264, 1.693, 14.142], [1.265, 6.05, 22.162], [7.516, 9.441, 18.501], [8.889, 5.979, 19.702], [6.515, 6.044, 22.167], [7.629, 7.796, 21.88], [5.101, 4.295, 21.685], [10.352, 0.796, 21.682], [1.007, 9.476, 19.701], [10.398, 6.049, 23.635], [2.186, 5.995, 18.161], [6.256, 0.812, 18.01], [3.704, 2.582, 19.891], [2.379, 7.8, 21.874], [2.38, 0.799, 21.877], [3.738, 9.709, 19.675], [6.514, 2.542, 22.168], [7.42, 2.728, 18.216], [1.262, 9.55, 22.163], [8.994, 2.556, 19.382], [4.882, 0.884, 19.622], [10.393, 9.55, 23.638], [1.266, 2.548, 22.165], [2.704, 2.549, 23.694], [6.183, 4.342, 18.125], [8.543, 7.781, 18.004], [8.464, 4.477, 17.303], [4.151, 9.146, 13.264], [5.14, 9.545, 23.636], [9.102, 4.293, 23.266], [5.146, 2.545, 23.642], [5.148, 6.049, 23.641], [7.95, 9.545, 23.701], [2.38, 4.298, 21.879], [3.671, 6.042, 19.75], [2.272, 2.655, 18.434], [10.352, 4.294, 21.68], [2.426, 9.791, 17.993], [7.525, 8.002, 15.086], [4.555, 2.005, 15.403], [5.643, 7.302, 15.256], [4.919, 5.029, 12.347], [1.028, 9.35, 16.526], [8.942, 0.505, 17.854], [7.828, 2.07, 16.184], [3.448, 4.303, 17.957], [1.046, 10.478, 14.502], [3.719, 7.693, 15.03], [10.16, 4.313, 19.569], [3.75, 9.537, 16.17], [1.297, 8.422, 14.286], [3.121, 7.844, 18.174], [8.893, 3.75, 15.475], [10.201, 5.912, 12.674], [9.678, 7.589, 15.282], [1.163, 2.684, 12.577], [10.163, 7.745, 13.123], [8.107, 4.789, 14.039]]}, "structure_after_r2SCAN": {"cell_angstrom": [10.5, 10.5, 29.0], "elements": "Si Si O O O O Si Si O Si Si Si O O Si O O O O O Si Si Si O Si Si O O Si Si O Si O O O O O Si Si O O O O O O O O O O O Si O Si O O O Si O O O Si O O O O O O O O Si Si O O O O O Hf Hf Hf O O O Hf O O O O O Hf O Hf O Hf O O O O Hf O O Hf O Hf Hf Hf O O Hf Hf O Hf O O O O O Hf O O O O O Hf Hf Hf O Hf O Hf O O O O O O Hf O O O O O Hf O Hf In O O Sc O O O O In Sc In O O O Sc O O In Sc O", "tags": "11101110100010000010101010011111000100001110011001001010010111100110010111211111121212222121212112221222111211222212111221212112221111222222112111111111111111111111", "positions_angstrom": [[5.326, 10.399, 12.97], [8.179, 1.05, 9.294], [1.79, 5.754, 9.645], [2.651, 1.291, 7.295], [6.289, 9.859, 11.796], [6.14, 10.482, 14.331], [0.833, 7.965, 15.846], [8.625, 1.405, 6.186], [9.458, 0.611, 10.213], [2.862, 2.906, 7.226], [1.826, 6.92, 8.579], [10.411, 3.842, 6.136], [3.34, 8.528, 10.926], [6.499, 3.457, 7.459], [7.624, 4.631, 7.503], [4.256, 3.054, 6.304], [7.015, 5.874, 6.679], [8.949, 10.359, 5.763], [5.621, 7.374, 11.834], [7.37, 8.236, 5.638], [0.222, 10.634, 11.114], [3.783, 0.12, 7.333], [2.632, 4.408, 9.983], [3.461, 9.398, 6.302], [6.947, 8.354, 11.725], [7.291, 8.768, 8.844], [8.755, 1.414, 7.829], [3.638, 3.695, 13.252], [8.712, 0.79, 16.093], [7.664, 3.955, 10.407], [10.36, 3.763, 13.751], [4.089, 7.912, 12.18], [2.096, 7.242, 5.432], [6.136, 8.044, 7.954], [7.091, 1.838, 5.7], [3.622, 6.746, 13.168], [9.135, 4.276, 7.049], [0.604, 6.722, 5.92], [6.324, 7.329, 6.49], [3.176, 3.6, 8.684], [9.719, 0.633, 14.916], [10.434, 9.179, 11.701], [7.528, 2.381, 9.95], [7.843, 4.937, 9.067], [9.776, 2.42, 5.554], [7.588, 8.085, 10.283], [1.521, 8.402, 9.141], [1.421, 3.504, 6.719], [3.222, 7.095, 7.755], [8.992, 4.009, 11.394], [3.409, 7.758, 6.277], [8.639, 8.682, 7.885], [3.905, 2.253, 13.887], [4.869, 7.239, 5.768], [4.524, 1.268, 12.714], [10.0, 7.893, 5.655], [8.78, 8.806, 6.236], [1.676, 0.141, 10.339], [7.026, 10.352, 9.092], [6.485, 4.393, 11.396], [9.399, 4.752, 12.764], [2.185, 6.896, 15.889], [1.683, 3.412, 10.795], [5.224, 0.85, 7.108], [3.758, 9.966, 8.794], [7.546, 10.077, 16.198], [3.894, 5.016, 10.75], [0.204, 5.249, 5.299], [0.657, 6.54, 7.537], [2.583, 9.43, 9.783], [5.748, 2.313, 6.587], [0.515, 1.066, 12.441], [6.287, 6.313, 19.866], [6.372, 2.831, 19.807], [8.05, 2.825, 23.516], [9.086, 9.789, 19.734], [7.49, 6.369, 18.235], [4.873, 4.633, 19.41], [4.741, 8.112, 19.418], [0.557, 7.44, 17.509], [3.817, 1.314, 17.628], [2.8, 6.33, 23.509], [10.207, 7.998, 19.289], [10.492, 2.828, 23.458], [1.259, 1.25, 17.822], [8.052, 6.324, 23.51], [2.794, 9.829, 23.513], [10.446, 8.08, 21.502], [9.197, 8.077, 23.088], [1.047, 4.442, 17.772], [6.61, 9.825, 21.988], [1.125, 2.73, 19.873], [9.198, 1.074, 23.09], [1.109, 6.424, 19.781], [7.723, 4.571, 21.699], [7.989, 8.123, 12.952], [6.189, 8.118, 18.024], [3.944, 1.076, 23.088], [5.196, 1.075, 21.504], [7.725, 1.072, 21.702], [5.374, 0.593, 16.098], [5.197, 8.074, 21.501], [3.944, 8.078, 23.085], [3.946, 4.577, 23.09], [10.384, 0.992, 19.32], [6.305, 9.92, 19.894], [2.389, 1.72, 14.275], [1.36, 6.33, 21.982], [7.624, 9.715, 18.379], [8.973, 6.256, 19.547], [6.61, 6.324, 21.987], [7.724, 8.076, 21.7], [5.196, 4.575, 21.505], [10.448, 1.076, 21.502], [1.106, 9.732, 19.51], [10.493, 6.329, 23.455], [2.279, 6.246, 18.004], [6.407, 1.114, 17.874], [3.796, 2.852, 19.714], [2.474, 8.08, 21.694], [2.475, 1.079, 21.697], [3.827, 9.997, 19.473], [6.609, 2.822, 21.988], [7.511, 3.014, 18.055], [1.358, 9.829, 21.983], [9.096, 2.782, 19.185], [4.982, 1.168, 19.444], [10.488, 9.829, 23.458], [1.361, 2.828, 21.985], [2.799, 2.829, 23.514], [6.271, 4.622, 17.942], [8.638, 8.062, 17.842], [8.582, 4.755, 17.201], [4.218, 9.186, 13.241], [5.235, 9.825, 23.456], [9.197, 4.573, 23.086], [5.241, 2.825, 23.462], [5.243, 6.329, 23.461], [8.046, 9.825, 23.521], [2.475, 4.578, 21.699], [3.759, 6.31, 19.59], [2.382, 2.913, 18.246], [10.447, 4.574, 21.5], [2.568, 10.062, 17.766], [7.622, 8.219, 15.036], [4.852, 2.237, 15.187], [5.783, 7.422, 15.256], [4.904, 5.076, 12.28], [1.178, 9.536, 16.339], [9.135, 0.65, 17.663], [8.046, 2.317, 16.064], [3.548, 4.571, 17.781], [1.084, 10.562, 14.282], [3.886, 7.837, 15.033], [10.234, 4.574, 19.382], [3.945, 9.751, 16.058], [1.339, 8.496, 14.156], [3.233, 8.095, 17.991], [9.065, 4.043, 15.383], [10.284, 6.029, 12.428], [9.748, 7.72, 15.181], [1.448, 2.955, 12.681], [10.181, 7.831, 13.03], [8.246, 4.997, 13.93]]}, "run_times": ["melt and quench of 2 cells with the learned potential PET-MAD, 64 runs (164 atoms): 2,557 to 7,213 s each on 4 vCPUs (AMD EPYC, Intel Xeon).", "r²SCAN relaxation, 128 runs (164 atoms): 101 to 719 s each on 16 vCPUs (AMD EPYC, Intel Xeon).", "HSE06 single point, 4 runs (164 atoms): 594 to 761 s each on 16 vCPUs (AMD EPYC, Intel Xeon)."]}